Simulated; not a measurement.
{"formula": "BaAg3", "space_group": "R-3m", "property": "plasma frequency and Fermi velocity", "method": {"name": "r²SCAN", "program": "The DFT code and BoltzTraP2 26.3.1", "known_error": "In our tests on 28 metals, its plasma frequencies missed the measured ones by 13% in the median and were mostly too high, most of all in the magnets Fe and FeSn, at 1.7 and 2.6 times the measured."}, "notes": ["BoltzTraP2 interpolated the bands from 550 irreducible k-points. The sums over the Fermi surface are at 300 K, without spin–orbit coupling. The plasma frequency is Drude's, unscreened. All electrons are taken to have one mean free path λ, which isn't calculated. Correlations that make electrons heavier are left out."], "structure": {"cell": {"a": 4.766, "c": 16.696}, "sites": [["Ba", "3a", 0, 0, 0], ["Ag", "3b", 0, 0, 0.5], ["Ag", "6c", 0, 0, 0.1992]], "relaxed_in": "r²SCAN", "starting_structure": "a calculated one from the Alexandria database"}, "values": {"plasma_frequency_eV": 4.41, "rms_fermi_velocity_1e5_m_per_s": 7.79, "resistivity_times_mean_free_path_1e-16_ohm_m2": 21.0, "lowest_plasma_frequency_eV": 3.08, "highest_plasma_frequency_eV": 4.94, "resistivity_times_mean_free_path_along_best_axis_1e-16_ohm_m2": 17.8, "resistivity_times_mean_free_path_along_worst_axis_1e-16_ohm_m2": 32.7}, "ground_state": {"method": "r²SCAN", "program": "dft", "energy_above_hull_meV_per_atom": 28, "magnetic_order": "none"}, "notes_on_the_results": {"notes": ["The plasma frequency is 4.94 eV in the ab plane and 3.08 along c, with a root mean square of 4.41. On their own k-mesh, these sums have 0.34 states per eV and atom at the Fermi level.", "The resistivity times λ is 17.8 × 10⁻¹⁶ Ω m² in the ab plane and 32.7 along c, with a harmonic mean of 21.0."]}, "run_times": {"this_property": ["r²SCAN single point with band energies, 4 runs (4 atoms, 448 k-points): from 14 s (bands at 80 k-points) to 21 s (bands at 320 k-points) on 4 vCPUs (AMD EPYC), summing to 77 s.", "r²SCAN single point with band energies (4 atoms, 448 k-points, bands at 550 k-points): 10 s on 16 vCPUs (AMD EPYC).", "BoltzTraP2, band interpolation and Boltzmann transport, 3 runs (4 atoms, 3 bands): from 9 s (80 irreducible k-points) to 13 s (550 irreducible k-points) on 4 vCPUs (AMD EPYC), summing to 32 s.", "Together these used 9.9 vCPU-minutes."]}}